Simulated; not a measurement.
{"formula": "Ta3GeC", "space_group": "Cmcm", "property": "relaxed structure and formation energy", "method": {"name": "r²SCAN", "program": "dft", "known_error": "On alloys and other crystals with few anions or none in our tests, it missed measured formation enthalpies by 0.05 eV per atom and volumes by 1.5% on average. Its competing phases and elements may have used one too. Put on one zero, their energies agreed within 0.13 meV per atom in nine of ten, but about one magnetic run in fifty ended in another state."}, "notes": ["A learned potential took the relaxation's first steps, and DFT finished it. No distortion of lower symmetry was looked for, except any that an order of spins or orbitals brings, so the crystal may be unstable against one.", "The values with spin–orbit coupling rest on a further run, with no atom moved. All the others leave it out.", "The hull is built from a list of measured and predicted phases of these elements, in the same method. Most of those were relaxed by a learned potential and then loosely by DFT, which in a few left the potential's cell as it was.", "In our tests the cohesive energies of 22 transition metals missed by 0.4 eV per atom on average, and a compound carries its elements' errors in proportion.", "The states at the Fermi level are averaged over about 0.1 eV.", "A label such as Ta1 counts that element's sites, in the structure's order.", "The formation energy is relative to bcc Ta, diamond Ge and graphite.", "Our list of phases has no other structure of this formula, so none was compared."], "structure": {"cell": {"a": 3.32, "b": 10.577, "c": 8.274}, "sites": [["Ta", "4c", 0, 0.0516, 0.25], ["Ta", "8f", 0, 0.3659, 0.0533], ["Ge", "4c", 0, 0.7428, 0.25], ["C", "4a", 0, 0, 0]], "relaxed_in": "r²SCAN", "before_relaxation": {"source": "a calculated one from the Open Quantum Materials Database", "space_group": "Cmcm", "cell": {"a": 3.324, "b": 10.65, "c": 8.334}, "sites": [["Ta", "4c", 0, 0.0502, 0.25], ["Ta", "8f", 0, 0.3668, 0.0528], ["Ge", "4c", 0, 0.7428, 0.25], ["C", "4a", 0, 0, 0]]}}, "values": {"formation_energy_eV_per_atom": -0.569, "energy_above_hull_meV_per_atom": 0, "cohesive_energy_eV_per_atom": 7.64, "band_gap_eV": 0.0, "states_at_fermi_level_per_eV_per_atom": 0.36, "unenhanced_sommerfeld_coefficient_mJ_per_K2_per_mol_of_atoms": 0.86, "density_g_per_cm3": 14.35, "volume_Å3_per_atom": 14.53, "magnetic_order": "none", "formation_energy_with_spin_orbit_eV_per_atom": -0.576, "band_gap_with_spin_orbit_eV": 0.0, "states_at_fermi_level_with_spin_orbit_per_eV_per_atom": 0.39, "dimensions_of_bonding": 3, "is_polar": false, "nearest_neighbours_Å": {"Ta–C": 2.14, "Ta–Ge": 2.62}, "neighbours": {"Ta1": "2 C at 2.14 Å (150° apart), 3 Ge (2 at 2.62 and 1 at 3.27 Å) and 10 Ta (4 at 3.04, 4 at 3.13 and 2 at 3.32 Å)", "Ta2": "2 C at 2.23 Å (96° apart), 3 Ge (2 at 2.66 and 1 at 2.76 Å) and 10 Ta at 2.97 to 3.32 Å", "Ge": "9 Ta (8 at 2.62 to 2.76 and 1 at 3.27 Å)", "C": "6 Ta (2 at 2.14 and 4 at 2.23 Å) [CTa₆ octahedron, angles 84 to 96°]"}, "shortest_distances_of_other_pairs_Å": {"Ge–Ge": 3.32}, "lowest_mixture_of_other_formulas": [{"formula": "Ta10Ge6C", "space_group": "P-31m", "share_of_atoms": 0.567, "formation_energy_eV_per_atom": -0.458, "structure_is_by_analogy": true}, {"formula": "Ta4C3", "space_group": "R-3m", "share_of_atoms": 0.233, "formation_energy_eV_per_atom": -0.715, "structure_is_from": "our own calculations"}, {"formula": "Ta2C", "space_group": "P-3m1", "share_of_atoms": 0.2, "formation_energy_eV_per_atom": -0.698, "structure_is_from": "the Materials Project"}], "energy_above_that_mixture_meV_per_atom": -3}, "notes_on_the_results": {"notes": ["The relaxed crystal is itself among the listed phases, one built by analogy with a form of V₃GeC.", "No lower state came from starting with parallel spins."]}, "run_times": {"relaxation_and_ground_state": ["The learned potential PET-MAD, first guess at the structure, which DFT may not use (10 atoms): 11 s on 4 vCPUs (AMD EPYC).", "r²SCAN single point, 5 runs (10 atoms): from 14 s (288 k-points, light settings) to 28 s (600 k-points) on 4 vCPUs (AMD EPYC), summing to 1.8 min.", "r²SCAN relaxation (10 atoms, 288 k-points, 6 steps): 11 s on 16 vCPUs (AMD EPYC).", "r²SCAN single point with band energies (10 atoms, 288 k-points, bands at 274 k-points): 12 s on 16 vCPUs (AMD EPYC).", "r²SCAN single point with density of states (10 atoms, 144 k-points, 1,152-point k-mesh for the density of states): 14 s on 16 vCPUs (AMD EPYC).", "r²SCAN+SOC single point with density of states (10 atoms, 144 k-points, 1,152-point k-mesh for the density of states): 26 s on 16 vCPUs (AMD EPYC).", "Together these used 25 vCPU-minutes."]}}